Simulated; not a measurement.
{"material": "amorphous In₂O₃", "defect": "interstitial Cl", "method": "These results are calculated by density functional theory, in the hybrid HSE06 unless a key names another functional. The film is modelled by 6 periodic cells, with no surface, which were chosen from 8 for a low energy and a wide gap. First the learned potential PET-MAD-S 1.6 quenched them from the melt at about 60 K/ps, with springs to keep hot anions from pairing. r²SCAN then aged each by keeping whichever of over 100 local disturbances lowered it, and r²SCAN+rVV10 relaxed it to zero stress. Plain r²SCAN then relaxed its atoms once more. Each site is a random hollow of a cell. The film only relaxes about the defect, and isn't melted or annealed with it, so an impurity that was there during growth may be bonded otherwise. The search can move the defect by a bond or more, and to another place at each charge. Our plane-wave PAW DFT code relaxed each charge at fixed volume and spin, first in r²SCAN (500 eV) from distorted starts and from the neighbouring charges' structures, and then in HSE06 (450 eV) from the best of those, at the k-point (¼, ¼, ¼), with Γ too for the band edges. Spin–orbit coupling and zero-point motion are left out. Charged cells have Kumagai and Oba's correction, and vertical levels that of Gake et al., both in our own code, with the film's dielectric constants from perturbation theory in r²SCAN, at Γ in one to three of its cells.", "known_error": "In our tests, mostly on vacancies, H and main-group guests in oxides and nitrides, a site's thermodynamic level in HSE06 moved by 0.05 eV in VASP at the same structures (root mean square), by 0.2 in a cell four times as large, and by 0.2 with 60% more starts, which moved a mean of six sites by 0.1. Most hardly moved, and a few by 1 eV or more. Those starts moved HSE06's vertical levels by 0.4 eV, and formation energies in both HSE06 and r²SCAN by 0.2, apart from two sites in Si₃N₄. Where we compared them, HSE06's gaps of such cells lay from about 1.5 eV under measured ones (SiO₂ and AlN) to about 1 over (Nb₂O₅), so whether a level near an edge is in a real film's gap isn't settled.", "check_against_measurements": "In HSE06, eleven vertical levels in amorphous oxides were 0.9 eV from measured absorption, photoemission and detrapping energies (root mean square), which misses our bar of 0.6, though an absorption also has the attraction that these leave out. The error in a change was 1.2 eV, against 2.1 for predicting none. HSE06's thermodynamic levels in two silicate glasses failed against redox potentials in melts: under 80% of pairs were in order, and changes were worse than predicting none. A melt compensates each charge and these cells don't, and the errors follow the defect's charge, by about 1 eV for each unit.", "definitions": "A level is the Fermi level at which two relaxed charges are equal in energy, whatever barrier lies between them. A vertical level keeps the atoms of its first charge, and has no attraction between electron and hole. Each method's edges are its own highest filled and lowest empty levels of the same cell with nothing added. They can be tail states, and they and the film's own traps can lie on the miscoordinated atoms that a fast quench leaves. U is the level at which a charge gains an electron less that at which it loses one. It is given only at sites where every carrier is on or beside the defect, so its mean needn't be the difference of the mean levels. A carrier counts as spread if under about half of it lies in a sphere of 15 atoms' volume. So small a cell can't hold a shallow, hydrogen-like state. A state with no unpaired electron is spin-restricted. Each method has its own state of each charge, which is the lowest that it found, except that one with a spread carrier has to be 0.7 eV lower to count, and one with a carrier trapped elsewhere 0.5 eV. Charges that weren't tried can be lower, as the film itself can trap further carriers. A bond is any contact within 0.45 Å of the covalent radii's sum that no third atom bridges at over 80°. Formation energies have the Fermi level at the method's own valence edge, and exchange atoms with Cl₂ molecules. They leave out what the glass itself gained, where undoing the defect shows a gain. An atom's spin or share is that in its Voronoi cell.", "charges_tried": ["+1", "0", "−1"], "site": "3 of 6", "caution": "Some of these results are doubtful; see the notes after them.", "place_angstrom": [9.22, 6.21, 9.35], "the_host_cells_atoms_by_number_of_bonds_in_r2scan": {"In": {"5": 12, "6": 27, "7": 3}, "O": {"3": 9, "4": 54}}, "structure_before_relaxing_made_from_the_r2scan_host": {"lattice_angstrom": [[11.157, -0.24, 0.018], [-0.244, 11.034, -0.193], [0.017, -0.194, 11.084]], "positions_angstrom": {"In1": [0.47, 8.95, 3.51], "In2": [3.55, 8.64, 10.26], "In3": [1.09, 5.48, 7.4], "In4": [9.21, 4.5, 9.95], "In5": [7.95, 6.46, 6.85], "In6": [1.01, 10.67, 9.83], "In7": [0.74, 6.39, 1.38], "In8": [0.86, 4.03, 4.41], "In9": [8.56, 1.21, 9.35], "In10": [11.67, 1.39, 7.48], "In11": [6.11, 6.5, 10.21], "In12": [6.25, 3.25, 8.93], "In13": [3.61, 3.58, 2.26], "In14": [5.99, 6.28, 3.59], "In15": [4.14, 3.35, 5.49], "In16": [9.55, 10.64, 0.84], "In17": [5.46, 0.88, 3.47], "In18": [9.49, 3.65, 6.98], "In19": [9.84, 6.18, 4.03], "In20": [6.58, 3.97, 1.04], "In21": [2.51, 0.36, 5.22], "In22": [7.52, 0.49, 6.23], "In23": [6.46, 9.7, 0.56], "In24": [8.75, 7.3, 1.02], "In25": [5.17, 8.95, 5.55], "In26": [7.95, 8.87, 3.91], "In27": [1.12, 2.9, 10.88], "In28": [4.37, 0.89, 0.36], "In29": [7.74, 9.24, 8.67], "In30": [1.61, 0.7, 2.09], "In31": [5.0, 0.0, 8.32], "In32": [10.63, 7.41, 9.22], "In33": [3.22, 5.49, 10.63], "In34": [4.6, 6.03, 7.37], "In35": [2.7, 6.57, 4.72], "In36": [7.37, 3.56, 4.64], "In37": [2.17, 9.01, 7.15], "In38": [3.51, 8.71, 2.14], "In39": [9.76, 3.06, 2.04], "In40": [10.11, 0.87, 4.12], "In41": [3.2, 2.87, 8.47], "In42": [10.21, 9.56, 6.38], "O43": [4.48, 7.74, 3.77], "O44": [10.48, 7.41, 2.28], "O45": [2.34, 7.29, 11.41], "O46": [11.59, 2.15, 3.17], "O47": [0.45, 10.48, 7.79], "O48": [2.77, 2.06, 6.6], "O49": [2.87, 4.49, 3.97], "O50": [7.67, 5.64, 0.16], "O51": [9.03, -0.25, 7.83], "O52": [0.63, 6.06, 5.23], "O53": [3.76, 10.48, 6.22], "O54": [8.0, 10.67, 10.46], "O55": [8.98, 1.17, 2.35], "O56": [1.64, 1.67, 9.26], "O57": [5.71, 4.85, 5.12], "O58": [0.26, 1.12, 0.41], "O59": [8.79, 10.46, 4.99], "O60": [6.82, 1.4, 8.03], "O61": [1.27, 7.44, 8.21], "O62": [9.19, 7.98, 7.71], "O63": [7.86, 4.43, 8.14], "O64": [9.8, 8.12, 4.79], "O65": [3.57, 1.82, 3.9], "O66": [5.04, 8.04, 0.63], "O67": [2.92, 9.96, 8.8], "O68": [5.2, 10.19, 10.09], "O69": [8.83, 2.22, 5.49], "O70": [5.4, 2.26, 1.7], "O71": [1.91, 7.46, 2.98], "O72": [3.68, 7.68, 6.34], "O73": [5.12, 5.07, 2.12], "O74": [2.73, 2.16, 1.0], "O75": [2.94, 5.16, 6.44], "O76": [2.05, 4.72, 1.01], "O77": [7.92, 3.87, 2.69], "O78": [4.59, 1.72, 9.54], "O79": [6.85, 7.59, 5.31], "O80": [4.83, 3.87, 7.57], "O81": [2.47, 10.46, 0.33], "O82": [7.9, 6.83, 2.96], "O83": [4.1, 6.83, 9.28], "O84": [-0.35, 10.62, 2.59], "O85": [10.3, 5.34, 8.24], "O86": [6.23, 9.78, 7.26], "O87": [6.24, 10.34, 4.36], "O88": [10.07, 2.36, 8.57], "O89": [10.81, 4.73, 2.88], "O90": [7.68, 2.82, 10.48], "O91": [2.0, 4.4, 9.26], "O92": [10.4, 3.61, 0.18], "O93": [8.73, 5.08, 5.48], "O94": [10.6, 9.11, 10.46], "O95": [0.36, 3.59, 6.43], "O96": [6.38, 6.82, 8.09], "O97": [7.57, 8.02, 10.38], "O98": [6.04, 2.02, 5.14], "O99": [8.12, 9.28, 1.8], "O100": [5.14, -0.52, 1.96], "O101": [1.11, 9.32, 5.44], "O102": [5.18, 4.52, 10.42], "O103": [0.42, 0.77, 5.58], "O104": [10.32, 6.18, 10.9], "O105": [2.32, 10.29, 3.16], "Cl106": [9.22, 6.21, 9.35]}}, "gap_in_hse06_ev": 2.2, "gap_in_r2scan_ev": 1.2, "levels": [{"charges": "+1/0", "above_valence_edge_in_hse06_ev": 2.85, "below_conduction_edge_in_hse06_ev": -0.65, "above_valence_edge_in_r2scan_ev": 1.19, "notes_on_hse06": ["Here it lies above the conduction edge, so charge 0 is at best metastable.", "Here the spin changes on the atoms beside the Cl, and hardly on the Cl itself."]}, {"charges": "0/−1", "above_valence_edge_in_hse06_ev": 0.78, "below_conduction_edge_in_hse06_ev": 1.42, "above_valence_edge_in_r2scan_ev": 0.63, "notes_on_hse06": ["Here the spin changes on the atoms beside the Cl, and hardly on the Cl itself."]}, {"charges": "+1/−1", "above_valence_edge_in_hse06_ev": 1.82, "below_conduction_edge_in_hse06_ev": 0.38, "above_valence_edge_in_r2scan_ev": 0.91}], "u_by_charge_in_hse06_ev": {"0": -2.07}, "gained_by_the_glass_itself_in_hse06_ev": 0.07, "states_in_hse06": [{"charge": "+1", "unpaired_electrons": 0, "carriers": "on or beside the defect", "lowest_of_the_charges_tried_at_fermi_levels": "below 1.82 eV", "correction_included_in_hse06_ev": 0.25, "bonds_of_the_added_Cl": "In at 2.60, In at 2.63, In at 2.63, In at 2.87 Å", "new_bonds_between_anions": ["O62–O79 at 1.43 Å"], "other_minima": [{"uncorrected_energy_over_this_in_hse06_ev": 0.2, "unpaired_electrons": 0}], "unpaired_electrons_tried_in_either_method": [0, 2], "starts": {"HSE06": 3, "r²SCAN": 27}, "largest_force_ev_per_angstrom": 0.021, "relaxed_positions_of_atoms_that_moved_over_0.15_angstrom": {"In2": [3.49, 8.69, 10.4], "In5": [7.44, 5.81, 6.74], "In7": [0.76, 6.32, 1.52], "In9": [8.37, 0.97, 9.36], "In10": [11.6, 1.19, 7.41], "In11": [6.04, 6.5, 10.37], "In14": [5.94, 6.41, 3.53], "In15": [4.25, 3.8, 5.5], "In17": [5.4, 1.09, 3.36], "In18": [9.5, 3.42, 6.99], "In21": [2.62, 0.64, 5.13], "In25": [4.91, 9.23, 5.46], "In26": [8.23, 8.85, 3.77], "In29": [7.3, 8.7, 8.32], "In30": [1.71, 0.81, 2.13], "In31": [4.84, 0.01, 8.36], "In32": [11.37, 7.37, 9.84], "In34": [4.38, 6.23, 7.55], "In35": [2.54, 6.83, 4.8], "In36": [7.52, 3.54, 4.45], "In38": [3.61, 8.94, 2.27], "In41": [3.16, 2.88, 8.29], "In42": [10.0, 9.44, 6.45], "O45": [1.94, 7.22, 11.06], "O47": [0.33, 10.31, 7.75], "O48": [2.95, 2.33, 6.33], "O51": [8.73, -0.7, 7.89], "O52": [0.56, 5.91, 5.26], "O53": [3.46, 10.61, 6.33], "O54": [7.99, 10.86, 10.79], "O56": [1.62, 1.62, 9.09], "O57": [5.97, 5.25, 5.29], "O61": [1.35, 7.29, 8.17], "O62": [7.68, 7.84, 6.15], "O63": [7.83, 4.26, 8.07], "O64": [9.98, 8.19, 4.77], "O65": [3.36, 1.78, 3.48], "O66": [4.9, 8.09, 0.75], "O67": [2.77, 9.91, 8.89], "O69": [8.69, 2.08, 5.48], "O71": [2.03, 7.49, 2.81], "O72": [3.74, 7.81, 6.43], "O74": [2.75, 2.24, 0.83], "O75": [2.89, 5.32, 6.43], "O77": [8.05, 3.87, 2.53], "O79": [6.74, 8.1, 5.1], "O80": [4.82, 4.07, 7.63], "O83": [4.09, 6.92, 9.46], "O85": [10.43, 4.71, 8.38], "O86": [5.9, 9.76, 7.24], "O87": [5.96, 10.8, 4.56], "O88": [9.88, 1.85, 8.33], "O93": [8.83, 4.89, 5.43], "O94": [10.76, 9.16, 10.62], "O95": [0.37, 3.35, 6.35], "O96": [6.33, 6.73, 8.2], "O97": [7.37, 8.11, 10.34], "O98": [5.77, 2.58, 4.75], "O101": [1.44, 8.59, 5.3], "O103": [0.53, 0.47, 5.55], "O104": [10.31, 6.08, 11.02], "Cl106": [9.5, 7.36, 7.99]}}, {"charge": "0", "unpaired_electrons": 1, "carriers": "on or beside the defect", "bonds_of_the_added_Cl": "In at 2.46, In at 2.78, In at 2.79 Å", "atoms_with_most_spin": [{"atom": "O62", "spin": 0.68, "from_the_added_atom_angstrom": 2.3, "bonds": "In at 2.12, In at 2.16, In at 2.25 Å"}, {"atom": "O79", "spin": 0.16, "from_the_added_atom_angstrom": 4.4, "bonds": "In at 2.13, In at 2.13, In at 2.19, In at 2.36 Å"}, {"atom": "Cl106", "spin": 0.14}], "other_minima": [{"uncorrected_energy_over_this_in_hse06_ev": -0.48, "unpaired_electrons": 1, "carriers": "some trapped elsewhere in the film"}, {"uncorrected_energy_over_this_in_hse06_ev": 0.13, "unpaired_electrons": 1, "carriers": "some spread over the cell"}, {"uncorrected_energy_over_this_in_hse06_ev": 0.3, "unpaired_electrons": 1, "carriers": "some spread over the cell"}], "unpaired_electrons_tried_in_either_method": [1], "starts": {"HSE06": 5, "r²SCAN": 25}, "largest_force_ev_per_angstrom": 0.051, "relaxed_positions_of_atoms_that_moved_over_0.15_angstrom": {"In5": [7.33, 5.97, 6.55], "In7": [0.72, 6.29, 1.56], "In9": [8.42, 0.93, 9.37], "In10": [11.65, 1.24, 7.36], "In15": [4.24, 3.56, 5.47], "In17": [5.54, 1.02, 3.37], "In18": [9.48, 3.48, 7.0], "In21": [2.68, 0.6, 5.12], "In22": [7.36, 0.58, 6.12], "In25": [5.03, 9.04, 5.47], "In29": [7.28, 8.73, 8.41], "In32": [11.44, 7.38, 9.92], "In34": [4.29, 6.14, 7.6], "In35": [2.56, 6.8, 4.78], "In36": [7.53, 3.54, 4.46], "In38": [3.55, 8.92, 2.26], "In40": [10.19, 0.81, 4.24], "In42": [9.88, 9.39, 6.6], "O45": [1.98, 7.21, 11.11], "O47": [0.36, 10.3, 7.7], "O48": [2.91, 2.21, 6.47], "O51": [8.86, -0.79, 8.26], "O53": [3.61, 10.55, 6.24], "O54": [7.9, 10.94, 10.89], "O55": [9.06, 1.17, 2.53], "O57": [5.95, 4.95, 5.12], "O59": [8.72, 10.5, 5.16], "O61": [1.42, 7.29, 8.21], "O62": [8.19, 7.91, 6.63], "O63": [7.81, 4.38, 7.98], "O64": [9.94, 8.27, 4.77], "O65": [3.68, 1.99, 3.82], "O66": [4.86, 8.09, 0.77], "O71": [1.96, 7.53, 2.79], "O72": [3.74, 7.74, 6.47], "O77": [7.98, 3.81, 2.51], "O79": [6.62, 7.68, 5.09], "O83": [4.1, 6.87, 9.5], "O85": [10.54, 4.56, 8.47], "O86": [6.02, 9.82, 7.16], "O87": [6.16, 10.47, 4.33], "O88": [9.87, 1.82, 8.24], "O91": [2.1, 4.32, 9.34], "O94": [10.78, 9.16, 10.69], "O95": [0.36, 3.41, 6.32], "O96": [6.25, 6.75, 8.14], "O97": [7.36, 8.08, 10.4], "O98": [6.07, 2.17, 5.06], "O101": [1.55, 8.64, 5.23], "O103": [0.61, 0.51, 5.51], "O104": [10.33, 6.07, 11.09], "O105": [2.35, 10.44, 3.18], "Cl106": [9.6, 7.2, 8.3]}}, {"charge": "−1", "unpaired_electrons": 0, "lowest_of_the_charges_tried_at_fermi_levels": "above 1.82 eV", "correction_included_in_hse06_ev": -0.08, "bonds_of_the_added_Cl": "In at 2.59, In at 2.66, In at 2.77, In at 2.83 Å", "other_minima": [{"uncorrected_energy_over_this_in_hse06_ev": 1.27, "unpaired_electrons": 0}], "unpaired_electrons_tried_in_either_method": [0], "starts": {"HSE06": 2, "r²SCAN": 13}, "largest_force_ev_per_angstrom": 0.043, "relaxed_positions_of_atoms_that_moved_over_0.15_angstrom": {"In5": [7.35, 6.05, 6.54], "In7": [0.72, 6.31, 1.52], "In9": [8.52, 0.97, 9.32], "In10": [11.78, 1.37, 7.33], "In12": [6.33, 3.2, 8.77], "In13": [3.75, 3.62, 2.34], "In14": [5.72, 6.1, 3.45], "In15": [4.27, 3.68, 5.43], "In20": [6.57, 3.93, 0.87], "In21": [2.69, 0.58, 5.17], "In24": [8.66, 7.26, 1.17], "In29": [7.38, 8.79, 8.42], "In32": [11.37, 7.38, 9.87], "In33": [3.36, 5.44, 10.9], "In34": [4.43, 6.11, 7.51], "In35": [2.56, 6.82, 4.83], "In36": [7.54, 3.37, 4.27], "In38": [3.63, 8.93, 2.35], "In39": [9.9, 3.0, 1.95], "In42": [10.07, 9.57, 6.44], "O44": [10.41, 7.33, 2.41], "O45": [1.94, 7.19, 11.07], "O48": [2.76, 2.21, 6.53], "O49": [2.9, 4.68, 3.98], "O51": [8.86, -0.73, 8.0], "O54": [7.98, 10.86, 10.76], "O55": [9.08, 1.19, 2.46], "O57": [5.59, 4.01, 3.73], "O62": [7.12, 7.97, 5.67], "O63": [7.82, 4.43, 7.93], "O65": [3.71, 1.96, 3.91], "O66": [4.85, 8.16, 0.78], "O69": [8.95, 2.21, 5.34], "O71": [1.98, 7.56, 2.81], "O72": [3.7, 7.79, 6.53], "O73": [4.84, 5.31, 1.57], "O75": [2.82, 5.24, 6.51], "O77": [8.05, 3.86, 2.35], "O79": [5.49, 5.67, 5.64], "O82": [7.66, 6.84, 3.07], "O83": [4.12, 6.81, 9.49], "O85": [10.46, 4.74, 8.4], "O86": [6.02, 9.85, 7.26], "O88": [9.95, 1.88, 8.2], "O90": [7.79, 2.85, 10.3], "O91": [2.21, 4.36, 9.45], "O93": [8.64, 4.95, 5.3], "O94": [10.75, 9.2, 10.57], "O95": [0.35, 3.5, 6.3], "O97": [7.42, 8.1, 10.42], "O98": [6.26, 1.93, 5.16], "O101": [1.48, 8.66, 5.26], "O102": [5.33, 4.44, 10.21], "O103": [0.57, 0.47, 5.52], "O104": [10.25, 6.16, 11.04], "O105": [2.37, 10.42, 3.21], "Cl106": [9.45, 7.36, 7.79]}}], "notes_on_the_results": {"caution": ["This cell began to crystallise in the search, at one charge or more, by the strength of its Bragg reflections. So its levels and bonds needn't be an amorphous film's, and its searched states are given no formation energy."]}}